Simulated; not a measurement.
{"formula": "BiSiTe3", "space_group": "P-31m", "property": "point defect", "of": {"defect": "Br on Te's site"}, "method": {"name": "DD-RSH-CAM supercell at one k-point, with the atoms held where r²SCAN+rVV10 left them after a search in PBEsol, and corrected for its size", "program": "VASP 6.6.1, with our DFT code for the band gap and the permittivities, and pydefect 0.10.1 for the correction", "known_error": "Seventeen donors' levels were 0.19 eV from measured ones on average, but the six deeper than 0.1 eV were 0.4 off and the worst 1.7."}, "notes": ["Charges from +1 to −1 were calculated, in a supercell of 50 atoms whose images lie 10.3 Å apart. There, at one mean-value k-point, away from Γ, VASP relaxed ten defect structures with PBEsol, and then, with r²SCAN+rVV10, the best at each charge that the defect held. A relaxation stops, often at its first step in the second functional, once it is predicted to gain under 4 meV more in the first or 8 meV in the second, and that gain is counted. One that runs out of steps may have up to 50 meV left. The size correction (after Kumagai and Oba) uses a static permittivity of 10 to 34 by axis.", "VASP then ran DD-RSH-CAM on four of the defect's structures and on the perfect cell, with the atoms held. Those are the states that were stable in r²SCAN or might become so, and the hybrid hasn't tested any other charge. The valence-band top is the perfect cell's highest level, moved by r²SCAN's step from its k-point to the true top, and the gap of 1.1 eV is DD-RSH-CAM's by our DFT code. These values leave out spin–orbit coupling, which narrows the ground state's gap by 0.71 eV. DD-RSH-CAM's share of exact exchange falls from 100% at short range to 8% at long range, which is the inverse of the crystal's electronic permittivity, and is half way between at 0.4 Å.", "Only the nearest neighbours are listed, so longer bonds may be left out.", "The remaining notes are on the crystal's structure and ground state.", "The ground state's two gaps alone don't show whether spin–orbit coupling has inverted the bands.", "Without spin–orbit coupling, the gap in r²SCAN+rVV10 of a compound of Pb, Bi or Po can be far wider than the real one, as it is in PbTe and Bi₂Te₃.", "With spin–orbit coupling a gap in r²SCAN+rVV10 is usually too narrow, unless the bands are inverted, so it needn't be nearer the real one than the gap without."], "values": {"host_band_gap_eV": 1.15, "stable_charges": [1, -1], "transition_levels": [{"charges": "+1/-1", "above_valence_band_eV": 0.84, "below_conduction_band_eV": 0.31}]}, "structure": {"cell": {"a": 7.294, "c": 7.306}, "sites": [["Bi", "2c", "1/3", "2/3", 0], ["Si", "2e", 0, 0, 0.1584], ["Te", "6k", 0.3265, 0, 0.2725]], "relaxed_in": "r²SCAN+rVV10", "starting_structure": "a calculated one, made by putting other elements into a structure from the Materials Project or the Crystallography Open Database and relaxing it with the learned potential PET-OMat"}, "ground_state": {"method": "r²SCAN+rVV10", "program": "our DFT code", "energy_above_hull_meV_per_atom": 0, "magnetic_order": "none"}, "notes_on_the_results": {"notes": ["As the Fermi level rises through the gap, the defect's charge goes from +1 to −1. (+1/−1) lies 0.84 eV above the valence-band top and 0.31 eV below the conduction-band bottom. It takes more than one electron at once (negative U), and there the charge 0 lies 0.20 eV higher.", "Counting from the valence-band top, the study from r²SCAN+rVV10's energies, in HSE06's gap of 1.2 eV, has (+1/−1) at 0.84 eV. That puts (+1/−1) 0.34 eV below HSE06's conduction-band bottom.", "At a charge of +1, it has 1 Si at 2.33 Å, where Te had 1 Si at 2.52 Å, and lies 0.3 Å off the site. At a charge of −1, it has 1 Si at 2.28 Å, where Te had 1 Si at 2.52 Å, and lies 0.8 Å off the site."]}, "run_times": {"this_property": ["Our DFT code, r²SCAN DFPT permittivity and Born charges with their ground state (10 atoms, 81 k-points, 375-point k-mesh for the density and further k-points of its own for the field's response): 6.7 min on 4 vCPUs (Intel Xeon 6975P-C).", "Our DFT code, RPA@r²SCAN dielectric matrix at one q-point with its ground state (10 atoms, 3 k-points, 1,404 empty bands, 150 eV screening cutoff): 19 s on 16 vCPUs (AMD EPYC).", "Our DFT code, DD-RSH-CAM single point (10 atoms, 4×4×4 k-mesh): 62 s on 16 vCPUs (Intel Xeon).", "Our DFT code, DD-RSH-CAM's screened stand-in single point with band energies (10 atoms, 4×4×4 k-mesh, bands at 2 k-points): 1.8 min on 16 vCPUs (Intel Xeon).", "Our DFT code, r²SCAN single point, 2 runs (10 atoms): 8 s (4×4×4 k-mesh) and 16 s (5×5×5 k-mesh) on 4 vCPUs (Intel Xeon).", "Our DFT code, r²SCAN single point with band energies, 3 runs (10 atoms, 4×4×4 k-mesh): from 8 s (bands at 10 k-points) to 12 s (bands at 34 k-points) on 4 vCPUs, summing to 29 s.", "Our DFT code, HSE06 single point with band energies (10 atoms, 4×4×4 k-mesh, bands at 2 k-points): 2.0 min on 16 vCPUs (Intel Xeon).", "Our DFT code, r²SCAN DFPT Γ-point phonons, permittivity and Born charges with their ground state (10 atoms, 81 k-points, 375-point k-mesh for the density and further k-points of its own for the field's response): 5.4 min on 4 vCPUs (AMD EPYC).", "pydefect, finite-size charge corrections, 25 runs: 2 to 5 s each on 4 vCPUs, summing to 79 s.", "Its runs, timed or not, include those on the perfect crystal, and the semilocal search for the defect's structures."]}}